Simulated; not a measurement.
{"formula": "CaCrNpO6", "space_group": "P-31c", "property": "relaxed structure and formation energy", "method": {"name": "r²SCAN+U (U = 1 eV on Cr and 1 eV on Np)", "program": "dft", "known_error": "On 18 oxides and halides of Np and Pu in our tests, each left out of the fit of its elements' energies, it missed measured formation enthalpies by 0.04 eV per atom on average, but, partly against estimated enthalpies, it put some halides 0.05 to 0.27 too low."}, "notes": ["A learned potential took the relaxation's first steps, and DFT finished it. No distortion of lower symmetry was looked for, except any that an order of spins or orbitals brings, so the crystal may be unstable against one.", "The values with spin–orbit coupling rest on a further run, with no atom moved and the spins started along c. All the others leave it out.", "The hull is built from a list of measured and predicted phases of these elements, in the same method. Most of those were relaxed by a learned potential and then loosely by DFT, which in a few left the potential's cell as it was.", "The energies of the metals with a U, and of O₂, F₂ and Cl₂, each have a shift that is fitted to measured formation enthalpies.", "The formation energy is relative to fcc Ca, Cr's fitted energy, Np's fitted energy and O₂'s fitted energy.", "Our list of phases has no other structure of this formula, so none was compared.", "Neptunium has no stable isotope, so this crystal is radioactive.", "Its two gaps alone don't show whether spin–orbit coupling has inverted the bands.", "The formation energy isn't corrected for spin–orbit coupling.", "In our tests on oxides, the gap in r²SCAN with a U missed measured ones by 0.5 eV on average, and was about as often too wide as too narrow.", "With spin–orbit coupling a gap in r²SCAN+U is usually too narrow, unless the bands are inverted, so it needn't be nearer the real one than the gap without.", "r²SCAN+U can choose the wrong magnetic order, or give one to a crystal that really has none."], "caution": "Some of these results are doubtful; see the notes after them.", "structure": {"cell": {"a": 5.283, "c": 9.926}, "sites": [["Ca", "2b", 0, 0, 0], ["Cr", "2c", "1/3", "2/3", 0.25], ["Np", "2d", "2/3", "1/3", 0.25], ["O", "12i", 0.0052, 0.3636, 0.143]], "relaxed_in": "r²SCAN+U (U = 1 eV on Cr and 1 eV on Np)", "before_relaxation": {"source": "a calculated one from the Alexandria database", "space_group": "P-31c", "cell": {"a": 5.352, "c": 10.058}, "sites": [["Ca", "2b", 0, 0, 0], ["Cr", "2c", "1/3", "2/3", 0.25], ["Np", "2d", "2/3", "1/3", 0.25], ["O", "12i", 0.0012, 0.3616, 0.1429]]}}, "values": {"formation_energy_eV_per_atom": -2.71, "energy_above_hull_meV_per_atom": 148, "band_gap_eV": 0.47, "gap_is_direct": true, "least_direct_gap_eV": 0.47, "density_g_per_cm3": 5.89, "volume_Å3_per_atom": 13.33, "magnetic_order": "ferromagnetic", "kind_of_order_is_decided_in_this_method": false, "net_moment_μB_per_formula_unit": 3.0, "band_gap_with_spin_orbit_eV": 0.29, "dimensions_of_bonding": 3, "is_polar": false, "nearest_neighbours_Å": {"Cr–O": 1.98, "Np–O": 2.02, "Ca–O": 2.38}, "neighbours": {"Ca": "6 O at 2.38 Å [CaO₆ octahedron]", "Cr": "6 O at 1.98 Å [CrO₆ octahedron, angles 81 to 94°]", "Np": "6 O at 2.02 Å [NpO₆ octahedron, angles 80 to 95°]", "O": "1 Cr at 1.98 Å, 1 Np at 2.02 Å and 1 Ca at 2.38 Å"}, "shortest_distances_of_other_pairs_Å": {"Cr–Np": 3.05, "Ca–Cr": 3.93, "Ca–Np": 3.93}, "lowest_mixture_of_other_formulas": [{"formula": "CaCrO4", "space_group": "I4_1/amd", "share_of_atoms": 0.667, "formation_energy_eV_per_atom": -2.456, "structure_is_from": "the Materials Project"}, {"formula": "NpO2", "space_group": "Fm-3m", "share_of_atoms": 0.333, "formation_energy_eV_per_atom": -3.662, "structure_is_from": "the Materials Project"}], "energy_above_that_mixture_meV_per_atom": 148}, "notes_on_the_results": {"notes": ["Through its 6 O, Ca shares corners with 6 Cr and 6 Np. Through its 6 O, Cr shares edges with 3 Np, and corners with 6 Ca. Through its 6 O, Np shares edges with 3 Cr, and corners with 6 Ca.", "The magnetic order is undecided, since the lowest states are too close to rank with confidence.", "The gap depends on the order: in r²SCAN+U and on the same k-points, another state, with opposed spins and no net moment, has a gap that is 0.06 eV wider.", "Occupations of the d and f shells' natural orbitals, out of 1 for each spin, with U = 1 eV on Cr and 1 eV on Np: Cr, majority 0.97 × 2, 0.94, 0.32 × 2 and minority 0.25 × 2, 0.10 × 2, 0.09; Np, majority 0.43 × 2, 0.41, 0.22 × 2, 0.21, 0.02 and minority 0.39, 0.36 × 2, 0.17 × 3, 0.03.", "The electrons with a U may settle in several states, and this is the lowest that a search found in this cell.", "The band gap is direct, at Γ. Both edges of the gap belong to the majority spin."]}, "run_times": {"relaxation_and_ground_state": ["The learned potential PET-OMat, first guess at the structure, which DFT may not use (18 atoms): 10 s on 4 vCPUs (AMD EPYC).", "r²SCAN+U single point, 10 runs (18 atoms): from 17 s (75 k-points, light settings) to 75 s (32 k-points, spin-polarised, light settings) on 4 vCPUs (Intel Xeon), summing to 8.1 min.", "r²SCAN+U single point, 8 runs (spin-polarised): from 29 s (18 atoms, 196 k-points) to 55 s (36 atoms, 98 k-points) on 16 vCPUs (Intel Xeon), summing to 5.2 min.", "r²SCAN+U relaxation (18 atoms, 75 k-points, spin-polarised, 5 steps): 56 s on 16 vCPUs (Intel Xeon).", "r²SCAN+U search for the lowest filling of the orbitals (18 atoms, 12 k-points, spin-polarised, light settings): 29 s on 4 vCPUs (Intel Xeon).", "r²SCAN+U single point with band energies, 2 runs (18 atoms, 196 k-points, spin-polarised): 22 s (bands at 3 k-points) and 47 s (bands at 72 k-points) on 16 vCPUs (Intel Xeon).", "r²SCAN+U single point with band energies (18 atoms, 75 k-points, bands at 9 k-points, spin-polarised): 56 s on 4 vCPUs (Intel Xeon).", "r²SCAN+U+SOC single point with band energies, 2 runs (18 atoms, 75 k-points): 2.0 min (bands at 9 k-points) and 3.9 min (with a search for the band edges over many further k-points) on 16 vCPUs (Intel Xeon).", "Together these used 4.1 vCPU-hours."]}}